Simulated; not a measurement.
{"formula": "HfZr14Ti", "space_group": "Amm2", "property": "relaxed structure and formation energy", "method": {"name": "r²SCAN", "program": "dft", "known_error": "On alloys and other crystals with few anions or none in our tests, it missed measured formation enthalpies by 0.05 eV per atom and volumes by 1.5% on average. Its competing phases and elements may have used any of our builds. Put on one zero, their energies agreed within 0.13 meV per atom in nine of ten, but about one magnetic run in fifty ended in another state."}, "notes": ["A learned potential took the relaxation's first steps, and DFT finished it. No distortion of lower symmetry was looked for, except any that an order of spins or orbitals brings, so the crystal may be unstable against one.", "The values with spin–orbit coupling rest on a further run, with no atom moved and the spins started along c. All the others leave it out.", "The hull is built from a list of measured and predicted phases of these elements, in the same method. Most of those were relaxed by a learned potential and then loosely by DFT, which in a few left the potential's cell as it was.", "In our tests the cohesive energies of 22 transition metals missed by 0.4 eV per atom on average, and a compound carries its elements' errors in proportion.", "The states at the Fermi level are averaged over about 0.1 eV.", "A label such as Zr1 counts that element's sites, in the structure's order.", "The formation energy is relative to hcp Hf, ω-Zr (lower in r²SCAN than its usual form) and ω-Ti (lower in r²SCAN than its usual form).", "Our list of phases has no other structure of this formula, so none was compared.", "r²SCAN can give a metal moments that are too large, or that the real one lacks, and can choose the wrong order."], "values": {"formation_energy_eV_per_atom": 0.067, "energy_above_hull_meV_per_atom": 73, "cohesive_energy_eV_per_atom": 5.6, "band_gap_eV": 0.0, "states_at_fermi_level_per_eV_per_atom": 1.13, "unenhanced_sommerfeld_coefficient_mJ_per_K2_per_mol_of_atoms": 2.67, "density_g_per_cm3": 6.79, "volume_Å3_per_atom": 22.97, "magnetic_order": "ferromagnetic", "kind_of_order_is_decided_in_this_method": true, "net_moment_μB_per_formula_unit": 0.98, "formation_energy_with_spin_orbit_eV_per_atom": 0.067, "band_gap_with_spin_orbit_eV": 0.0, "states_at_fermi_level_with_spin_orbit_per_eV_per_atom": 1.13, "dimensions_of_bonding": 3, "is_polar": true, "nearest_neighbours_Å": {"Zr–Ti": 2.95, "Zr–Zr": 3.08, "Hf–Zr": 3.11}, "neighbours": {"Hf": "12 Zr at 3.11 to 3.30 Å [distorted cuboctahedron]", "Zr1": "12 Zr at 3.12 to 3.34 Å [distorted cuboctahedron]", "Zr2": "10 Zr (6 at 3.08, 2 at 3.12 and 2 at 3.20 Å)", "Zr3": "9 Zr at 3.08 to 3.32 Å, 1 Ti at 3.13 Å and 1 Hf at 3.22 Å", "Zr4": "10 Zr at 3.08 to 3.23 Å and 1 Hf at 3.30 Å", "Zr5": "2 Ti at 3.07 and 3.21 Å, 9 Zr (7 at 3.10 to 3.26 and 2 at 3.70 Å) and 2 Hf at 3.11 and 3.15 Å", "Zr6": "11 Zr at 3.08 to 3.29 Å", "Zr7": "1 Ti at 2.95 Å, 10 Zr at 3.08 to 3.70 Å and 1 Hf at 3.23 Å", "Ti": "10 Zr at 2.95 to 3.21 Å"}, "shortest_distances_of_other_pairs_Å": {"Hf–Ti": 3.86}, "lowest_mixture_of_other_formulas": [{"formula": "Zr", "share_of_atoms": 0.75}, {"formula": "HfZr2", "space_group": "P6/mmm", "share_of_atoms": 0.188, "formation_energy_eV_per_atom": -0.03, "structure_is_from": "OQMD"}, {"formula": "Ti", "share_of_atoms": 0.062}], "energy_above_that_mixture_meV_per_atom": 73}, "structure": {"cell": {"a": 9.8, "b": 7.643, "c": 9.815}, "sites": [["Hf", "2a", 0, 0, 0], ["Zr", "2b", 0.5, 0, 0.016], ["Zr", "2b", 0.5, 0, 0.5768], ["Zr", "4c", 0.2358, 0, 0.2284], ["Zr", "4c", 0.2617, 0, 0.7883], ["Zr", "4d", 0, 0.2136, 0.7253], ["Zr", "4e", 0.5, 0.2087, 0.2938], ["Zr", "8f", 0.2423, 0.2136, 0.5083], ["Ti", "2a", 0, 0, 0.444]], "relaxed_in": "r²SCAN", "before_relaxation": {"source": "a calculated one from the Alexandria database", "space_group": "Amm2", "cell": {"a": 9.669, "b": 7.8, "c": 9.71}, "sites": [["Hf", "2a", 0, 0, 0], ["Zr", "2b", 0.5, 0, 0.0165], ["Zr", "2b", 0.5, 0, 0.5703], ["Zr", "4c", 0.2312, 0, 0.2344], ["Zr", "4c", 0.2641, 0, 0.7837], ["Zr", "4d", 0, 0.2147, 0.729], ["Zr", "4e", 0.5, 0.2108, 0.2893], ["Zr", "8f", 0.2422, 0.2163, 0.5077], ["Ti", "2a", 0, 0, 0.443]]}}, "run_times": {"relaxation_and_ground_state": ["The learned potential PET-MAD, first guess at the structure, which DFT may not use (16 atoms): 14 s on 4 vCPUs (Intel Xeon).", "r²SCAN single point, 2 runs (16 atoms): 23 s (96 k-points, light settings) and 40 s (32 k-points, spin-polarised) on 4 vCPUs (AMD EPYC).", "r²SCAN single point, 12 runs (spin-polarised): from 18 s (16 atoms, 100 k-points, light settings) to 2.1 min (64 atoms, 24 k-points, light settings) on 16 vCPUs (AMD EPYC), summing to 10 min.", "r²SCAN relaxation (16 atoms, 108 k-points, spin-polarised, 11 steps): 1.9 min on 16 vCPUs (AMD EPYC).", "r²SCAN single point with band energies (16 atoms, 240 k-points, bands at 147 k-points, spin-polarised): 1.9 min on 16 vCPUs (Intel Xeon).", "r²SCAN single point with density of states (16 atoms, 63 k-points, 504-point k-mesh for the density of states, spin-polarised): 44 s on 16 vCPUs (AMD EPYC).", "r²SCAN+SOC single point with density of states (16 atoms, 63 k-points, 504-point k-mesh for the density of states): 2.9 min on 16 vCPUs (AMD EPYC).", "Together these used 4.7 vCPU-hours."]}}